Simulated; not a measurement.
{"material": "amorphous La₅₆Y₄₄ oxynitride with 26% N", "family": "amorphous high-κ oxides", "design": {"base": "La", "second": "Y", "second_percent": 44, "third": null, "third_percent": 0, "fourth": null, "fourth_percent": 0, "nitrogen": 26}, "nominal_atomic_percent": {"La": 24.06, "N": 14.83, "O": 42.21, "Y": 18.9}, "method": "The learned potential PET-MAD-S 1.6 cooled 6 melts of about 100 atoms (starting temperature 4000 to 4500 K) at 89 to 300 K/ps, with its pressure corrected to DFT's, to 45% of their starting temperature, and then to 300 K in a few ps. r²SCAN+rVV10 then relaxed each glass's atoms and volume at 0 K. Springs kept the hot anions from pairing. So fast a quench leaves more disorder than a real glass has, and the composition may really crystallise or unmix. VASP then calculated the cells in r²SCAN+rVV10 at one k-point, without spin. A cell counts as relaxed if no force is over 0.15 eV/Å. A learned potential proposes how the ions follow a strain or a field, and directions in which it slides are pinned. That can leave one cell's modulus a fifth too high. The moduli are Voigt's averages, an upper bound. Neighbours are counted within 1.32 times the cation's usual distance to its three nearest anions, and their means are over the cations. The mean bond length averages each kind of bond's median. The formation energy is from the elements' crystals and molecules, whose runs had their own cutoff and k-meshes, with no correction. The electrons' responses are plain r²SCAN's. The spectrum is of independent electrons on a finer mesh, with the empty bands raised by HSE06's shift. Tauc's line is fitted where α is 30,000 to 200,000 per cm, and no gap is given where it ends well below the cells' lowest transitions. The index is at 633 nm, from ε∞ in a finite field, with that spectrum's dispersion.", "check_against_measurements": {"summary": "Against measurements on dense films and bulk glasses of oxides and oxynitrides, this method's mean error, and its root-mean-square error in a change, were: density 1% low and 5% (45 cases); Young's modulus 18% low and 21% (29 cases); index 1% high and 3% (34 cases); dielectric constant κ 3% low and 37% (76 cases); Tauc gap 13% low and 23% (31 cases, and 1 with no value). Over amorphous materials of all sorts, they were 1% high and 2% for 50 bond lengths, and 1% high and 13% for 53 coordination numbers. No formation energy or thermal conductivity was compared.", "properties": {"density": {"bar": "met", "least_change_taken_as_resolved": "12%"}, "Young's modulus": {"bar": "missed, with an error in a change of 21% (23% among films), against a bar of 11% and 64% for predicting no change", "least_change_taken_as_resolved": "26%"}, "refractive index": {"bar": "missed, with an error in a change of 4.1% among films, against a bar of 3.5% and 19% for predicting no change", "least_change_taken_as_resolved": "7%"}, "dielectric constant κ": {"bar": "missed, with an error in a change of 37% (45% among films), against a bar of 15% and 90% for predicting no change", "least_change_taken_as_resolved": "57%"}, "Tauc gap": {"bar": "missed, with an error in a change of 23%, against a bar of 9% and 39% for predicting no change", "least_change_taken_as_resolved": "26%"}, "mean bond length": {"bar": "missed, with an error in a change of 2.7% among films, against a bar of 2% and 22% for predicting no change", "least_change_taken_as_resolved": "4%"}, "mean coordination number": {"bar": "missed, with an error in a change of 13% (15% among films), against a bar of 10% and 69% for predicting no change", "least_change_taken_as_resolved": "17%"}}}, "known_limit": "In the comparison with measurements, five of nine films with much La or Zr had a calculated κ of 1.6 to 1.8 times the measured one, though two of LaLuO₃ had a third too little. So a rise in κ that comes from adding either may not be real.", "density_g_per_cm3": {"mean": 5.672, "standard_error": 0.04, "cells": 6}, "youngs_modulus_gpa": {"mean": 80.144, "standard_error": 2.921, "cells": 6}, "refractive_index": {"mean": 2.265, "standard_error": 0.004, "cells": 4}, "static_dielectric_constant": {"mean": 23.964, "standard_error": 0.574, "cells": 4}, "tauc_gap_ev": {"mean": 3.085, "standard_error": 0.029, "cells": 4}, "mean_coordination": {"mean": 5.611, "standard_error": 0.056, "cells": 6}, "mean_bond_length_angstrom": {"mean": 2.389, "standard_error": 0.002, "cells": 6}, "formation_energy_ev_per_atom": {"mean": -3.052, "standard_error": 0.011, "cells": 6}, "reuss_lower_bound_on_youngs_modulus_gpa": 67.692, "neighbours": {"La": {"N": {"number": 1.493, "median_distance_angstrom": 2.463}, "O": {"number": 4.236, "median_distance_angstrom": 2.458}}, "N": {"La": {"number": 2.416, "median_distance_angstrom": 2.463}, "Y": {"number": 2.022, "median_distance_angstrom": 2.32}}, "O": {"La": {"number": 2.421, "median_distance_angstrom": 2.458}, "Y": {"number": 1.734, "median_distance_angstrom": 2.285}}, "Y": {"N": {"number": 1.593, "median_distance_angstrom": 2.32}, "O": {"number": 3.867, "median_distance_angstrom": 2.285}}}, "spectrum": {"note": "Near and below the gap it includes the defect states that so fast a quench leaves.", "photon_energy_ev": [2.1, 2.6, 3.1, 3.6, 4.1, 4.6, 5.1, 5.6, 6.1], "epsilon_2": [0.0, 0.0, 0.048, 0.499, 1.643, 2.668, 3.292, 3.76, 4.021]}, "notes_on_the_results": {"remarks": ["3 of the 6 melts showed Bragg peaks at first, and ended amorphous only when cooled again, faster.", "HSE06's highest filled and lowest empty levels at Γ, which may be a defect's, lie 2.74, 2.92, 2.72, 2.96 eV apart in the cells. It puts the six levels on each side of the gap 0.79 eV further apart, on average, than r²SCAN does.", "Tauc's line is fitted to the cells' mean r²SCAN spectrum of independent electrons, raised by that much, where α is 30,000 to 200,000 cm⁻¹. α first reaches 10,000 cm⁻¹ at 3.30 eV and 100,000 cm⁻¹ at 4.00 eV.", "The cells' own indices are 2.255, 2.273, 2.263, 2.269, and those cells' mean density is 5.701 g/cm³."]}, "run_times": ["melt and quench on the learned potential PET-MAD-S 1.6 (with VASP's single points, to correct its pressure), 6 runs (98 to 100 atoms): 4,513 to 14,765 s each on 4 vCPUs (AMD EPYC, Intel Xeon).", "r²SCAN+rVV10 relaxation in VASP, 6 runs (98 to 100 atoms): 763 to 1,974 s each on 16 vCPUs (AMD EPYC, Intel Xeon).", "r²SCAN response to a field in VASP, 4 runs (98 to 100 atoms): 3,227 to 5,856 s each on 16 vCPUs (AMD EPYC, Intel Xeon).", "r²SCAN+rVV10 force constants in VASP, 4 runs (98 to 100 atoms): 1,086 to 3,966 s each on 16 vCPUs (AMD EPYC, Intel Xeon).", "r²SCAN+rVV10 elastic constants in VASP, 6 runs (98 to 100 atoms): 1,727 to 3,681 s each on 16 vCPUs (AMD EPYC).", "HSE06 levels in VASP, 4 runs (98 to 100 atoms): 383 to 687 s each on 16 vCPUs (AMD EPYC, Intel Xeon).", "r²SCAN optical spectrum in VASP, 4 runs (98 to 100 atoms): 1,074 to 2,406 s each on 16 vCPUs (AMD EPYC, Intel Xeon)."]}